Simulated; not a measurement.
{"formula": "Ca2ZnMnO5", "space_group": "Cmc2_1", "property": "magnetic ordering temperature, exchange couplings and magnons", "method": {"name": "r²SCAN+U (U = 1.7 eV on Mn) fit to collinear orders' energies, with a classical Monte Carlo", "program": "The DFT code and UppASD 6.0.2", "known_error": "On oxides and fluorides with a U it was mostly too low, and came within a quarter of the measured ordering temperature for 7 of 9 in our first test but only 1 of 11 in a second, where it gave 0.1 to 2 times the measured one, and it was far too high for a ferromagnetic iodide."}, "notes": ["These values belong to the calculated collinear order, which may well not be the real one, and another order would have others.", "The couplings are from the energies of collinear orders, with the relaxed crystal held. 10 runs were made, in cells of up to 36 atoms. The k-meshes have 24 to 81 points.", "The model leaves out anisotropy, which can hold a collinear order against a small gain.", "The Curie–Weiss temperature is much rougher than an ordering temperature, and can have the wrong sign where couplings compete.", "A coupling's neighbours are the number of such pairs that an atom of its first site has, on average.", "With the same couplings, quantum spins S would have mean-field and Curie–Weiss temperatures (S + 1)/S times as large as these classical ones.", "With a U the couplings and magnons may still be too strong. Classical spins order too low, which can hide that in the temperature.", "The remaining notes are on the crystal's structure and ground state.", "In our tests on oxides, the gap in r²SCAN with a U missed measured ones by 0.5 eV on average, and was about as often too wide as too narrow.", "r²SCAN+U can choose the wrong magnetic order, or give one to a crystal that really has none."], "caution": "Some of these results are doubtful; see the notes after them.", "values": {"curie_temperature_K": null, "mean_field_temperature_K": null, "curie_weiss_temperature_K": 98, "model_keeps_the_order": false, "magnon_bandwidth_meV": null, "mean_spins_with_what_they_induce_μB": {"Mn": 3.0}, "chief_couplings": [{"pair": "Mn–Mn", "distance_Å": 3.09, "neighbours": 2, "J_meV": 12.4}, {"pair": "Mn–Mn", "distance_Å": 5.41, "neighbours": 4, "J_meV": 0.21}, {"pair": "Mn–Mn", "distance_Å": 6.75, "neighbours": 4, "J_meV": -0.04}]}, "structure": {"cell": {"a": 3.092, "b": 13.151, "c": 10.286}, "sites": [["Ca", "4a", 0, 0.0853, 0], ["Ca", "4a", 0, 0.1344, 0.3587], ["Zn", "4a", 0, 0.4496, 0.2125], ["Mn", "4a", 0, 0.2263, 0.6311], ["O", "4a", 0, 0.0797, 0.6037], ["O", "4a", 0, 0.2637, 0.0067], ["O", "4a", 0, 0.2905, 0.2472], ["O", "4a", 0, 0.366, 0.6622], ["O", "4a", 0, 0.4978, 0.8813]], "relaxed_in": "r²SCAN+U (U = 1.7 eV on Mn)", "starting_structure": "a calculated one from the Alexandria database"}, "ground_state": {"method": "r²SCAN+U", "program": "dft", "energy_above_hull_meV_per_atom": 85, "magnetic_order": "ferromagnetic", "kind_of_order_is_decided_in_this_method": false}, "notes_on_the_results": {"notes": ["They are fitted to E = −Σ J e·e over pairs of unit vectors, so a positive J favours parallel spins. There are 3 couplings, out to 6.8 Å, which take in those of longer bonds. The fit has no separate term for one bond within that reach, at 6.18 Å, so its coupling is either missing or taken in by others. The model lacks a coupling between spins two steps apart along a row of neighbours, at 6.2 Å, which no order in a merely doubled cell can show. The fit misses the energies by 0.02 meV per spin, where those energies span 25 meV per spin.", "All of one atom's couplings add up to: Mn +25.4 meV.", "Cooled in UppASD, the model ends in another collinear order, 0.15 meV per spin below this order. That gain is 1.2% of the cooled state's energy. In that state the Mn–Mn pairs at 6.75 Å that are parallel in this order have a mean cosine of −1.00.", "In a classical Monte Carlo (UppASD) the cooled state orders at 24 K, against 100 K in mean field. Since that state isn't the collinear order that was calculated, neither of its temperatures is given as a value. Its couplings of over a twentieth of the strongest join the spins only into chains. The Monte Carlo's figure then rests on what little holds the order together, and on the shape of the sample that was simulated, so it isn't given as a value. Whether and where the real crystal orders would also depend on quantum fluctuations and on the anisotropy, which is left out.", "The remaining notes are on the crystal's structure and ground state.", "The magnetic order is undecided, since the lowest states are too close to rank with confidence.", "The gap depends on the order: in r²SCAN+U and on the same k-points, another state, with opposed spins and no net moment, has a gap that is 0.06 eV wider."]}, "run_times": {"this_property": ["r²SCAN+U single point, 4 runs (spin-polarised): from 31 s (18 atoms, 81 k-points) to 41 s (36 atoms, 24 k-points) on 4 vCPUs (AMD EPYC), summing to 2.5 min.", "r²SCAN+U single point, 6 runs (spin-polarised): from 12 s (18 atoms, 81 k-points) to 28 s (36 atoms, 24 k-points) on 16 vCPUs (AMD EPYC), summing to 2.0 min.", "UppASD, classical Heisenberg Monte Carlo temperature scan with the model's ground state (2 spins and 10 couplings per cell, supercells of some thousands of spins): 28 s on 16 vCPUs (AMD EPYC).", "Together these used 49 vCPU-minutes."]}}